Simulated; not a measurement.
{"formula": "Ag2ZnMnO4", "space_group": "P2/m", "property": "effective masses", "method": {"name": "r²SCAN+U without spin–orbit coupling or phonons, as the bare bands' conductivity masses, averaged over each edge's carriers at 300 K", "program": "The DFT code and BoltzTraP2 26.3.1", "known_error": "We have no test on magnets, whose masses depend strongly on the functional and the U."}, "notes": ["A carrier's mass is the harmonic mean over directions.", "The distance to the next band is the least at one k-point, among the states within 0.1 eV of the edge.", "The moments are held in their order, which a real crystal may have lost at 300 K. Another order, even of nearly the same energy, can halve or double a heavy mass.", "These masses can depend strongly on the U, and with the same U two codes differed by a quarter in one of our tests. Real carriers in such a crystal may hop as small polarons, which are left out.", "The remaining notes are on the crystal's structure and ground state.", "In our tests on oxides, the gap in r²SCAN with a U missed measured ones by 0.5 eV on average, and was about as often too wide as too narrow.", "r²SCAN+U can choose the wrong magnetic order, or give one to a crystal that really has none."], "caution": "Some of these results are doubtful; see the notes after them.", "values": {"electron_mass_mₑ": 1.5, "electron_masses_by_direction_mₑ": {"along b": 0.67, "at 6° from the normal to the ab plane": 2.8, "at 6° from a": 5.2}, "electron_density_of_states_mass_mₑ": 3.8, "effective_density_of_conduction_states_at_300_K_per_cm3": 1.8e+20, "distance_to_the_next_conduction_band_of_its_spin_eV": 0.79, "hole_mass_mₑ": 1.2, "hole_masses_by_direction_mₑ": {"along b": 0.55, "at 7° from c": 1.5, "at 7° from the normal to the bc plane": 11}, "hole_density_of_states_mass_mₑ": 2.6, "effective_density_of_valence_states_at_300_K_per_cm3": 1e+20, "distance_to_the_next_valence_band_of_its_spin_eV": 0.16}, "structure": {"cell": {"a": 5.283, "b": 2.961, "c": 6.43, "beta": 106.79}, "sites": [["Ag", "1a", 0, 0, 0], ["Ag", "1e", 0.5, 0.5, 0], ["Zn", "1f", 0, 0.5, 0.5], ["Mn", "1g", 0.5, 0, 0.5], ["O", "2m", 0.136, 0, 0.3385], ["O", "2n", 0.4173, 0.5, 0.6634]], "relaxed_in": "r²SCAN+U (U = 1.7 eV on Mn)", "starting_structure": "a calculated one, made by putting other elements into a structure from the Materials Project or the Crystallography Open Database and relaxing it with the learned potential PET-OMat"}, "ground_state": {"method": "r²SCAN+U", "program": "dft", "energy_above_hull_meV_per_atom": 0, "magnetic_order": "antiferromagnetic"}, "notes_on_the_results": {"notes": ["The gap of these bands, 0.75 eV, is well under HSE06's, 1.66, but HSE06 can overstate the gaps of such compounds, so either may be the nearer.", "The magnetic cell is twice as large as the crystal's primitive cell. That folds the bands, so the next band can be the same one, brought from another wavevector."]}, "run_times": {"this_property": ["r²SCAN+U single point with band energies, 6 runs (16 atoms, 192 k-points, spin-polarised): from 19 s (bands at 2 k-points) to 38 s (bands at 320 k-points) on 16 vCPUs (AMD EPYC), summing to 3.1 min.", "BoltzTraP2, band interpolation and Boltzmann transport (16 atoms, 8 bands, 579 irreducible k-points): 7 s on 4 vCPUs (AMD EPYC).", "Together these used 50 vCPU-minutes."]}}